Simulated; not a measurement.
{"formula": "MgCdO2", "space_group": "Pmmn", "property": "infrared spectrum", "method": {"name": "r²SCAN, from the harmonic vibrations at Γ and the Born charges", "program": "dft", "known_error": "In our tests of r²SCAN on 200 measured infrared and Raman lines of 41 crystals, half of the frequencies were within 1.6% and nine in ten within 7%, soft ones worst, but no intensity was compared with a measurement."}, "notes": ["By symmetry, the optical modes are 4Ag + 4B2g + 4B3g, seen in Raman spectra alone; and 3B1u + 3B2u + 3B3u, seen in infrared spectra alone.", "Only a few kinds of bond are examined in naming a mode's motion, so it may also stretch others.", "The lines are at their harmonic, transverse frequencies. Stability away from Γ wasn't calculated. Intensities are areas, averaged over directions and for a mole of the formula as it's written. A relative one has the largest as 100, and is null where symmetry forbids the line. Brackets give the direction of the field that is absorbed. Only the main shares of the kinetic energy are given.", "The remaining notes are on the crystal's structure and ground state.", "The gap of an oxide of Zn, Cd, In or tetravalent Sn in r²SCAN is often half the real one."], "caution": "Some of these results are doubtful; see the notes after them.", "structure": {"origin_choice": 2, "cell": {"a": 3.12, "b": 4.499, "c": 6.416}, "sites": [["Mg", "2a", 0.25, 0.25, 0.115], ["Cd", "2a", 0.25, 0.25, 0.6302], ["O", "2b", 0.25, 0.75, 0.101], ["O", "2b", 0.25, 0.75, 0.6537]], "relaxed_in": "r²SCAN", "starting_structure": "a calculated one from the Open Quantum Materials Database"}, "values": {"infrared_active_lines": 9, "strongest_line_cm-1": 385, "its_intensity_km_per_mol": 532, "total_intensity_km_per_mol": 2524, "highest_polar_longitudinal_frequency_cm-1": 623, "lines": [{"frequency_cm-1": 97, "symmetry": "B2g", "relative_intensity": null, "raman_active": true, "kinetic_energy": "Cd 98%"}, {"frequency_cm-1": 134, "symmetry": "Ag", "relative_intensity": null, "raman_active": true, "kinetic_energy": "Cd 91%"}, {"frequency_cm-1": 136, "symmetry": "B3g", "relative_intensity": null, "raman_active": true, "kinetic_energy": "Cd 89%"}, {"frequency_cm-1": 143, "symmetry": "B3u (∥ a)", "relative_intensity": 20, "raman_active": false, "kinetic_energy": "O 35%, Cd 33%, Mg 33%"}, {"frequency_cm-1": 171, "symmetry": "B2u (∥ b)", "relative_intensity": 97, "raman_active": false, "kinetic_energy": "O 64%, Mg 36%", "motion": "stretches Mg–O"}, {"frequency_cm-1": 199, "symmetry": "B2u (∥ b)", "relative_intensity": 2, "raman_active": false, "kinetic_energy": "Mg 49%, Cd 27%, O 24%"}, {"frequency_cm-1": 221, "symmetry": "B2g", "relative_intensity": null, "raman_active": true, "kinetic_energy": "O 76%, Mg 23%"}, {"frequency_cm-1": 242, "symmetry": "B3u (∥ a)", "relative_intensity": 33, "raman_active": false, "kinetic_energy": "O 80%, Mg 20%", "motion": "stretches Mg–O"}, {"frequency_cm-1": 247, "symmetry": "B3g", "relative_intensity": null, "raman_active": true, "kinetic_energy": "Mg 74%, O 23%", "motion": "stretches Mg–O"}, {"frequency_cm-1": 260, "symmetry": "B1u (∥ c)", "relative_intensity": 50, "raman_active": false, "kinetic_energy": "O 54%, Cd 32%"}, {"frequency_cm-1": 286, "symmetry": "B2g", "relative_intensity": null, "raman_active": true, "kinetic_energy": "Mg 67%, O 33%", "motion": "stretches Mg–O"}, {"frequency_cm-1": 324, "symmetry": "Ag", "relative_intensity": null, "raman_active": true, "kinetic_energy": "O 47%, Mg 45%"}, {"frequency_cm-1": 342, "symmetry": "B1u (∥ c)", "relative_intensity": 89, "raman_active": false, "kinetic_energy": "Mg 57%, O 42%", "motion": "stretches Mg–O"}, {"frequency_cm-1": 384, "symmetry": "Ag", "relative_intensity": null, "raman_active": true, "kinetic_energy": "O 54%, Mg 46%", "motion": "stretches Mg–O"}, {"frequency_cm-1": 385, "symmetry": "B3u (∥ a)", "relative_intensity": 100, "raman_active": false, "kinetic_energy": "O 67%, Mg 33%", "motion": "stretches Mg–O"}, {"frequency_cm-1": 390, "symmetry": "B3g", "relative_intensity": null, "raman_active": true, "kinetic_energy": "O 77%, Mg 18%"}, {"frequency_cm-1": 409, "symmetry": "B2g", "relative_intensity": null, "raman_active": true, "kinetic_energy": "O 89%", "motion": "stretches Mg–O"}, {"frequency_cm-1": 447, "symmetry": "B2u (∥ b)", "relative_intensity": 57, "raman_active": false, "kinetic_energy": "O 93%"}, {"frequency_cm-1": 489, "symmetry": "B3g", "relative_intensity": null, "raman_active": true, "kinetic_energy": "O 94%"}, {"frequency_cm-1": 509, "symmetry": "Ag", "relative_intensity": null, "raman_active": true, "kinetic_energy": "O 93%"}, {"frequency_cm-1": 521, "symmetry": "B1u (∥ c)", "relative_intensity": 26, "raman_active": false, "kinetic_energy": "O 85%"}]}, "ground_state": {"method": "r²SCAN", "program": "dft", "energy_above_hull_meV_per_atom": 69, "magnetic_order": "none"}, "notes_on_the_results": {"notes": ["The second strongest line, at 171 cm⁻¹, is 97% as strong as the strongest, so a small error could make them change places.", "The Born charges, as means over directions and each element's atoms, are 2.16 for Mg, 2.30 for Cd and −2.23 for O.", "The remaining notes are on the crystal's structure and ground state.", "Another structure of this formula, one from OQMD in space group R-3m, lies 10 meV per atom below the crystal."]}, "run_times": {"this_property": ["r²SCAN DFPT Γ-point phonons, permittivity and Born charges with their ground state (8 atoms, 168 k-points, further k-points of its own for the field's response): 18 s on 16 vCPUs (AMD EPYC)."]}}